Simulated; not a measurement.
{"formula": "La2Cu3SnGe4", "space_group": "P-4m2", "property": "Bader charges", "method": {"name": "r²SCAN, with Bader's analysis of the density", "program": "our DFT code", "known_error": "In our tests on over 100 crystals, our DFT code's and VASP's mean charges of an element differed by 0.01 e in the median, and by about 0.3 e at most, in perchlorates, where our DFT code's match a calculation with all the electrons."}, "notes": ["Sites are numbered by element in the order of the structure's list, and are given only where an element's atoms differ by 0.05 e or more.", "A Bader charge is not an oxidation state: in a salt it's usually smaller, and in an alloy it also counts how the atoms share the space.", "Our own script averages the atoms' charges, and gives any maximum of the density on a bond between two like atoms of a non-metal or metalloid to those atoms.", "Electrons between the atoms, as in an electride, count as an atom's unless the density has a maximum there.", "The values leave out spin–orbit coupling.", "The remaining notes are on the crystal's structure and ground state.", "r²SCAN puts grey tin, the reference for Sn, about 0.1 eV per atom too far below white tin, the metal (against the real difference in Mehl et al., arXiv:2010.07168). So a metal's formation energy can be about 0.1 eV too high for each Sn atom, as our fit to measured intermetallics also finds, with a wide scatter. That changes its energy above the hull only where elemental Sn is a competing phase."], "values": {"mean_charges_e": {"La": 1.53, "Cu": -0.23, "Sn": 0.06, "Ge": -0.61}, "charges_of_unlike_sites_e": {"Cu1": -0.15, "Cu2": -0.27, "Ge1": -0.49, "Ge2": -0.49, "Ge3": -0.73}, "mean_basin_volumes_Å3": {"La": 22.3, "Cu": 15.3, "Sn": 22.6, "Ge": 21.0}}, "structure": {"cell": {"a": 4.383, "c": 10.259}, "sites": [["La", "2g", 0, 0.5, 0.267], ["Cu", "1a", 0, 0, 0], ["Cu", "2g", 0, 0.5, 0.6155], ["Sn", "1b", 0.5, 0.5, 0], ["Ge", "1c", 0.5, 0.5, 0.5], ["Ge", "1d", 0, 0, 0.5], ["Ge", "2g", 0, 0.5, 0.8483]], "relaxed_in": "r²SCAN", "starting_structure": "a calculated one from the Alexandria database"}, "ground_state": {"method": "r²SCAN", "program": "our DFT code", "energy_above_hull_meV_per_atom": 116, "magnetic_order": "none"}, "run_times": {"this_property": ["Our DFT code, r²SCAN single point with Bader charges (10 atoms, 432 k-points): 35 s on 4 vCPUs (AMD EPYC)."]}}